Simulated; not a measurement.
{"formula": "Er3Ni7B2", "space_group": "P6_3/mmc", "property": "plasma frequency and Fermi velocity", "method": {"name": "r²SCAN", "program": "Our DFT code and BoltzTraP2 26.3.1", "known_error": "In our tests on 28 metals, its plasma frequencies missed the measured ones by 13% in the median and were mostly too high, most of all in the magnets Fe and FeSn, at 1.7 and 2.6 times the measured."}, "notes": ["BoltzTraP2 interpolated the bands from 148 irreducible k-points. The sums over the Fermi surface are at 300 K, without spin–orbit coupling. The plasma frequency is Drude's, unscreened. All electrons are taken to have one mean free path λ, which isn't calculated. Correlations that make electrons heavier are left out.", "The remaining notes are on the crystal's structure and ground state.", "Er is calculated as trivalent, with its 4f electrons held in the core, so their moment and levels are left out. Its PAW file is pslibrary's, regenerated with an added f projector that was set by agreement with VASP."], "structure": {"cell": {"a": 5.006, "c": 14.109}, "sites": [["Er", "2c", "1/3", "2/3", 0.25], ["Er", "4f", "1/3", "2/3", 0.0322], ["Ni", "2a", 0, 0, 0], ["Ni", "12k", 0.1655, 0.331, 0.6485], ["B", "2b", 0, 0, 0.25], ["B", "2d", "1/3", "2/3", 0.75]], "relaxed_in": "r²SCAN", "starting_structure": "a calculated one from the Materials Project"}, "values": {"plasma_frequency_eV": 2.68, "rms_fermi_velocity_1e5_m_per_s": 2.68, "resistivity_times_mean_free_path_1e-16_ohm_m2": 20.0, "lowest_plasma_frequency_eV": 2.35, "highest_plasma_frequency_eV": 3.24, "resistivity_times_mean_free_path_along_best_axis_1e-16_ohm_m2": 15.6, "resistivity_times_mean_free_path_along_worst_axis_1e-16_ohm_m2": 23.3}, "ground_state": {"method": "r²SCAN", "program": "our DFT code", "energy_above_hull_meV_per_atom": 0, "magnetic_order_without_4f_moments": "none"}, "notes_on_the_results": {"notes": ["The plasma frequency is 2.35 eV in the ab plane and 3.24 along c, with a root mean square of 2.68. On their own k-mesh, these sums have 0.49 states per eV and atom at the Fermi level.", "The resistivity times λ is 23.3 × 10⁻¹⁶ Ω m² in the ab plane and 15.6 along c, with a harmonic mean of 20.0."]}, "run_times": {"this_property": ["Our DFT code, r²SCAN single point with band energies, 5 runs (24 atoms, 192 k-points): from 9 s (bands at 36 k-points) to 94 s (bands at 320 k-points) on 16 vCPUs, summing to 3.3 min.", "BoltzTraP2, band interpolation and Boltzmann transport, 3 runs (24 atoms, 14 bands): from 3 s (63 irreducible k-points) to 4 s (36 irreducible k-points) on 4 vCPUs (AMD EPYC), summing to 10 s.", "Together these used 54 vCPU-minutes."]}}